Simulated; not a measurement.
{"formula": "Rb2NpI5Cl", "space_group": "I4mm", "property": "relaxed structure and formation energy", "method": {"name": "r²SCAN+rVV10", "program": "dft", "known_error": "On compounds of Pa to Cm in our tests, with or without rVV10, it missed over 50 measured formation enthalpies by 0.07 to 0.08 eV per atom and 147 volumes by 2.2% on average."}, "notes": ["A learned potential took the relaxation's first steps, and DFT finished it. No distortion of lower symmetry was looked for, except any that an order of spins or orbitals brings, so the crystal may be unstable against one.", "The hull is built from a list of measured and predicted phases of these elements, in the same method. Most of those were relaxed by a learned potential and then loosely by DFT, which in a few left the potential's cell as it was.", "In our tests the cohesive energies of Th to Cm missed by up to 1 eV per atom.", "A label such as I1 counts that element's sites, in the structure's order.", "The formation energy is relative to bcc Rb, α-Np, solid I₂ and Cl₂ molecules.", "Our list of phases has no other structure of this formula, so none was compared.", "A partly filled 5f shell has several states in r²SCAN, and a calculation can end in one that is up to 0.1 eV per atom above the lowest, with another gap and another ranking of the magnetic orders.", "The moments on neptunium are the spins alone, without the orbital moment, which opposes the spin and is usually as large or larger. The real moments on neptunium, and their order, may be quite different, or they may vanish.", "Neptunium has no stable isotope, so this crystal is radioactive.", "Its gap is called direct or indirect in the zone of the magnetic cell, which is twice as large as the crystal's primitive cell and folds its bands. r²SCAN puts the filled 5f levels of neptunium too high and the empty ones too low, so the real gap may be much wider than r²SCAN's, as it was by 1.5 to 2 eV in our tests of three dioxides.", "The calculation leaves out spin–orbit coupling, which may narrow its gap.", "r²SCAN+rVV10 can choose the wrong magnetic order, or give one to a crystal that really has none."], "structure": {"cell": {"a": 8.351, "c": 10.965}, "sites": [["Rb", "4b", 0, 0.5, 0], ["Np", "2a", 0, 0, 0.243], ["I", "2a", 0, 0, 0.5121], ["I", "8c", 0.2536, 0.2536, 0.2526], ["Cl", "2a", 0, 0, 0.0094]], "relaxed_in": "r²SCAN+rVV10", "before_relaxation": {"source": "a calculated one from the Alexandria database", "space_group": "I4mm", "cell": {"a": 8.571, "c": 11.406}, "sites": [["Rb", "4b", 0, 0.5, 0], ["Np", "2a", 0, 0, 0.2471], ["I", "2a", 0, 0, 0.5088], ["I", "8c", 0.249, 0.249, 0.2533], ["Cl", "2a", 0, 0, 0.0223]]}}, "values": {"formation_energy_eV_per_atom": -1.568, "energy_above_hull_meV_per_atom": 27, "cohesive_energy_eV_per_atom": 3.25, "band_gap_eV": 1.38, "gap_is_direct": false, "least_direct_gap_eV": 1.44, "density_g_per_cm3": 4.68, "volume_Å3_per_atom": 42.48, "magnetic_order": "antiferromagnetic", "kind_of_order_is_decided_in_this_method": true, "net_moment_μB_per_formula_unit": 0.0, "dimensions_of_bonding": 3, "is_polar": true, "nearest_neighbours_Å": {"Np–Cl": 2.56, "Np–I": 2.95, "Rb–I": 4.01}, "neighbours": {"Rb": "10 I (4 at 4.01, 4 at 4.05 and 2 at 4.18 Å)", "Np": "1 Cl at 2.56 Å and 5 I (1 at 2.95 and 4 at 3.00 Å) [NpClI₅ octahedron]", "I1": "1 Np at 2.95 Å and 4 Rb at 4.18 Å", "I2": "1 Np at 3.00 Å and 4 Rb (2 at 4.01 and 2 at 4.05 Å)", "Cl": "1 Np at 2.56 Å"}, "shortest_distances_of_other_pairs_Å": {"Rb–Cl": 4.18}, "lowest_mixture_of_other_formulas": [{"formula": "Rb2NpI6", "space_group": "P2_1/c", "share_of_atoms": 0.667, "formation_energy_eV_per_atom": -1.444, "structure_is_from": "Alexandria"}, {"formula": "NpCl3", "space_group": "P6_3/m", "share_of_atoms": 0.148, "formation_energy_eV_per_atom": -2.533, "structure_is_from": "the Materials Project"}, {"formula": "RbI", "space_group": "Fm-3m", "share_of_atoms": 0.111, "formation_energy_eV_per_atom": -1.71, "structure_is_from": "the Materials Project"}, {"formula": "RbI3", "space_group": "Pnma", "share_of_atoms": 0.074, "formation_energy_eV_per_atom": -0.905, "structure_is_from": "the Materials Project"}], "energy_above_that_mixture_meV_per_atom": 27}, "notes_on_the_results": {"notes": ["The spins lie 8.0 Å or more apart and hardly couple, so they would be paramagnetic at all but the lowest temperatures.", "Its bands and formation energy have no values with spin–orbit coupling, since the further runs for that didn't find the crystal's gap again, even without the coupling. In r²SCAN+rVV10 their gaps are 1.23 eV with it and none without it, on their own k-mesh."]}, "run_times": {"relaxation_and_ground_state": ["The learned potential PET-OMat, first guess at the structure, which DFT may not use (9 atoms): 8 s on 4 vCPUs (Intel Xeon).", "r²SCAN+rVV10 single point, 5 runs (9 atoms, spin-polarised): from 87 s (4×4×4 k-mesh, light settings) to 2.5 min (75 k-points, light settings) on 4 vCPUs (Intel Xeon), summing to 9.7 min.", "r²SCAN+rVV10 single point, 2 runs (18 atoms, 32 k-points, spin-polarised, light settings): 42 to 67 s each on 16 vCPUs (Intel Xeon).", "r²SCAN+rVV10 relaxation, 3 runs (spin-polarised): from 3.8 min (9 atoms, 6×6×6 k-mesh, 7 steps) to 6.9 min (9 atoms, 5×5×5 k-mesh, 12 steps) on 16 vCPUs (Intel Xeon), summing to 17 min.", "r²SCAN+rVV10 single point with band energies, 3 runs (18 atoms, spin-polarised): from 61 s (8 k-points, bands at 13 k-points) to 2.4 min (108 k-points, bands at 28 k-points) on 16 vCPUs (Intel Xeon), summing to 5.6 min.", "r²SCAN+rVV10+SOC single point with band energies, 2 runs (18 atoms, 8 k-points): 7.5 min (bands at 13 k-points) and 19 min (with a search for the band edges over many further k-points) on 16 vCPUs.", "Together these used 14 vCPU-hours."]}}